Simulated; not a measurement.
{"formula": "C13H12N4O7", "space_group": "P-1", "property": "effective masses", "method": {"name": "r²SCAN+rVV10 without spin–orbit coupling or phonons, as the bare bands' conductivity masses, averaged over each edge's carriers at 300 K", "program": "The DFT code and BoltzTraP2 26.3.1"}, "notes": ["A carrier's mass is the harmonic mean over directions.", "The distance to the next band is the least at one k-point, among the states within 0.1 eV of the edge.", "A density-of-states mass gives the effective density of states at 300 K, and can lie under the conductivity mass where a band isn't parabolic.", "Values are capped at 50 mₑ. A heavier mass is only rough, and the interpolation's noise can make it far too light.", "Coordinates of k are in the reciprocal axes of the conventional cell.", "The remaining notes are on the crystal's structure and ground state.", "In a crystal of molecules, the gap in r²SCAN+rVV10 was typically 35 to 45% narrower than by G₀W₀ in our tests."], "structure": {"cell": {"a": 5.727, "b": 7.978, "c": 15.172, "alpha": 86.52, "beta": 85.6, "gamma": 79.99}, "sites": [["C", "2i", 0.0255, 0.242, 0.4205], ["C", "2i", 0.0362, 0.3272, 0.9221], ["C", "2i", 0.0688, 0.2851, 0.5105], ["C", "2i", 0.0648, 0.8434, 0.7478], ["C", "2i", 0.1174, 0.2461, 0.2608], ["C", "2i", 0.1416, 0.7593, 0.1031], ["C", "2i", 0.1564, 0.771, 0.1922], ["C", "2i", 0.1705, 0.2965, 0.3456], ["C", "2i", 0.1527, 0.8493, 0.5889], ["C", "2i", 0.1726, 0.3727, 0.7704], ["C", "2i", 0.1897, 0.3931, 0.8612], ["C", "2i", 0.1975, 0.8902, 0.6733], ["C", "2i", 0.3054, 0.8322, 0.0355], ["H", "2i", 0.0227, 0.7184, 0.3191], ["H", "2i", 0.0546, 0.3392, 0.9919], ["H", "2i", 0.1027, 0.8764, 0.8126], ["H", "2i", 0.2057, 0.9275, -0.0086], ["H", "2i", 0.258, 0.8871, 0.5311], ["H", "2i", 0.2875, 0.8317, 0.22], ["H", "2i", 0.3051, 0.4042, 0.6421], ["H", "2i", 0.3273, 0.4578, 0.8807], ["H", "2i", 0.3112, 0.3927, 0.4517], ["H", "2i", 0.4062, 0.7341, -0.0062], ["H", "2i", 0.431, 0.894, 0.0667], ["H", "2i", 0.4454, 0.4938, 0.7198], ["O", "2i", 0.0493, 0.7576, 0.4237], ["O", "2i", 0.2196, 0.2168, 0.1127], ["O", "2i", 0.2412, 0.3735, 0.5166], ["O", "2i", 0.3334, 0.3809, 0.357], ["O", "2i", 0.4012, 0.3791, 0.182], ["O", "2i", 0.4297, 1.0093, 0.7603], ["O", "2i", 0.5061, 0.965, 0.3823], ["N", "2i", -0.0045, 0.2947, 0.7479], ["N", "2i", 0.2542, 0.2835, 0.1805], ["N", "2i", 0.3206, 0.4246, 0.7065], ["N", "2i", 0.3852, 0.984, 0.6841]], "relaxed_in": "r²SCAN+rVV10", "starting_structure": "a measured one from the Crystallography Open Database"}, "values": {"electron_mass_mₑ": 7.5, "electron_masses_by_direction_mₑ": {"along a": 3.0, "at 3° from the normal to the ac plane": 14, "normal to the ab plane": "over 50"}, "electron_density_of_states_mass_mₑ": 6.6, "effective_density_of_conduction_states_at_300_K_per_cm3": 4.3e+20, "conduction_bottom_at": "zone-boundary point k = (0.5, 0.5, 0)", "distance_to_the_next_conduction_band_eV": 0.0, "hole_mass_mₑ": 27, "hole_masses_by_direction_mₑ": {"at 10° from a": 15, "at 22° from the normal to the ac plane": 33, "at 8° from [011]": "over 50"}, "hole_density_of_states_mass_mₑ": 9.5, "effective_density_of_valence_states_at_300_K_per_cm3": 7.4e+20, "valence_top_at": "zone-boundary point k = (0, 0.5, 0.5)", "distance_to_the_next_valence_band_eV": 0.0}, "ground_state": {"method": "r²SCAN+rVV10", "program": "dft", "energy_above_hull_meV_per_atom": 355, "magnetic_order": "none"}, "notes_on_the_results": {"notes": ["Electrons, whose edge lies at the zone-boundary point k = (0.5, 0.5, 0): 3.05 mₑ along a, 14.1 at 3° from the normal to the ac plane and 300 normal to the ab plane, with a harmonic mean of 7.47. Their density-of-states mass, with all bands and valleys, is 6.62 mₑ. At the edge's own wavevector, the next band lies 0.03 eV higher. Among the states within 0.1 eV of the edge, that vertical distance falls to zero.", "Holes, whose edge lies at the zone-boundary point k = (0, 0.5, 0.5): 14.7 mₑ at 10° from a, 33.0 at 22° from the normal to the ac plane and 81 at 8° from [011], with a harmonic mean of 27.1. Their density-of-states mass, with all bands and valleys, is 9.52 mₑ. At the edge's own wavevector, the next band lies 0.06 eV lower. Among the states within 0.1 eV of the edge, that vertical distance falls to zero."], "on_the_method": {"known_error": "We have no test on crystals of molecules or on bands as narrow as its electrons' and holes', whose masses depend strongly on the functional, and whose real carriers often hop as small polarons."}}, "run_times": {"this_property": ["r²SCAN+rVV10 single point with band energies, 4 runs (72 atoms, 18 k-points): from 38 s (bands at 43 k-points) to 3.4 min (bands at 320 k-points) on 16 vCPUs, summing to 8.8 min.", "BoltzTraP2, band interpolation and Boltzmann transport (72 atoms, 8 bands, 280 irreducible k-points): 3 s on 4 vCPUs (Intel Xeon).", "Together these used 2.4 vCPU-hours."]}}